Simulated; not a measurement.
{"formula": "RbSr(BH4)3", "space_group": "Pna2_1", "property": "relaxed structure and formation energy", "method": {"name": "r²SCAN", "program": "dft", "known_error": "On compounds other than oxides and halides in our tests, it missed measured formation enthalpies by 0.06 eV per atom and volumes by 1.6% on average. Its competing phases and elements may have used any of our builds. Put on one zero, their energies agreed within 0.13 meV per atom in nine of ten, but about one magnetic run in fifty ended in another state."}, "notes": ["DFT took every step of the relaxation. No distortion of lower symmetry was looked for, except any that an order of spins or orbitals brings, so the crystal may be unstable against one.", "The hull is built from a list of measured and predicted phases of these elements, in the same method. Most of those were relaxed by a learned potential and then loosely by DFT, which in a few left the potential's cell as it was.", "The formation energy leaves out zero-point energy, which matters with so much hydrogen.", "A label such as B1 counts that element's sites, in the structure's order.", "The formation energy is relative to bcc Rb, fcc Sr (ferromagnetic in r²SCAN, unlike the real metal; the moments lower that metal by about 8 meV per Sr atom), α-rhombohedral B and H₂ molecules.", "The gap in r²SCAN is typically 20 to 30% too narrow, by our tests."], "caution": "Some of these results are doubtful; see the notes after them.", "structure": {"cell": {"a": 8.123, "b": 8.008, "c": 11.738}, "sites": [["Rb", "4a", 0.027, -0.0032, -0.052], ["Sr", "4a", 0.022, 0.4949, 0.2047], ["B", "4a", 0.0325, 0.5661, 0.4587], ["B", "4a", 0.1644, 0.1765, 0.6714], ["B", "4a", 0.3083, 0.6892, 0.7482], ["H", "4a", 0.062, 0.3468, 1.0139], ["H", "4a", 0.0211, 0.1989, 0.6452], ["H", "4a", 0.1359, 0.5023, 0.5204], ["H", "4a", 0.1035, 0.654, 0.3892], ["H", "4a", -0.0467, 0.4549, 0.4141], ["H", "4a", 0.0478, 0.1782, 0.2191], ["H", "4a", 0.2949, 0.791, 0.8256], ["H", "4a", 0.226, 0.7346, 0.6668], ["H", "4a", 0.2193, 0.2935, 0.726], ["H", "4a", 0.2524, 0.6582, 0.0852], ["H", "4a", 0.1702, 0.0503, 0.7293], ["H", "4a", 0.2336, 0.053, 0.2827]], "relaxed_in": "r²SCAN", "before_relaxation": {"source": "a calculated one from the Materials Project", "space_group": "Pna2_1", "cell": {"a": 8.455, "b": 8.69, "c": 12.346}, "sites": [["Rb", "4a", 0.0434, 0.0319, 0], ["Sr", "4a", 0.0044, 0.5202, 0.2267], ["B", "4a", 0.0692, 0.4807, 0.4491], ["B", "4a", 0.1914, 0.1981, 0.7166], ["B", "4a", 0.2285, 0.7117, 0.6956], ["H", "4a", 0.0753, 0.5176, 0.9353], ["H", "4a", 0.0952, 0.2279, 0.6452], ["H", "4a", 0.104, 0.4246, 0.5362], ["H", "4a", 0.1217, 0.612, 0.4399], ["H", "4a", 0.1319, 0.3966, 0.3816], ["H", "4a", 0.1479, 0.2822, 0.2049], ["H", "4a", 0.1485, 0.7255, 0.778], ["H", "4a", 0.1535, 0.7534, 0.6163], ["H", "4a", 0.1561, 0.2607, 0.8028], ["H", "4a", 0.1798, 0.7495, 0.1875], ["H", "4a", 0.1926, 0.0589, 0.7307], ["H", "4a", 0.2332, 0.0754, 0.1844]]}}, "values": {"formation_energy_eV_per_atom": -0.442, "energy_above_hull_meV_per_atom": 0, "cohesive_energy_eV_per_atom": 3.33, "band_gap_eV": 6.35, "gap_is_direct": true, "least_direct_gap_eV": 6.35, "density_g_per_cm3": 1.89, "volume_Å3_per_atom": 11.23, "magnetic_order": "none", "dimensions_of_bonding": 3, "is_polar": true, "nearest_neighbours_Å": {"B–H": 1.21, "Sr–H": 2.51, "Rb–H": 2.82}, "neighbours": {"Rb": "11 H at 2.82 to 3.33 Å", "Sr": "12 H at 2.51 to 2.76 Å", "B1, B2 and B3": "4 H at 1.21 to 1.23 Å", "H1, H2, H3, H4, H6, H10, H11 and H12": "1 B at 1.21 to 1.23 Å, 1 Sr at 2.51 to 2.68 Å and 1 Rb at 2.82 to 3.09 Å", "H5, H8 and H9": "1 B at 1.22 Å and 1 Sr at 2.54 to 2.76 Å", "H7": "1 B at 1.23 Å, 1 Sr at 2.63 Å and 2 Rb at 3.09 and 3.31 Å"}, "shortest_distances_of_other_pairs_Å": {"Sr–B": 2.86, "Rb–B": 3.3}, "lowest_mixture_of_other_formulas": [{"formula": "Sr(BH4)2", "space_group": "Fddd", "share_of_atoms": 0.647, "formation_energy_eV_per_atom": -0.427, "structure_is_by_analogy": true}, {"formula": "RbBH4", "space_group": "P4_2/nmc", "share_of_atoms": 0.353, "formation_energy_eV_per_atom": -0.454, "structure_is_by_analogy": true}], "energy_above_that_mixture_meV_per_atom": -5}, "notes_on_the_results": {"notes": ["The crystal's relaxation moved far from the starting structure.", "Through its 12 H, Sr shares edges with 6 B. Through its 4 H, each B shares edges with 2 Sr. That count leaves out Rb.", "Another structure of this formula, one built by analogy with a form of CsSrB₃H₁₂, in space group P2_12_12, lies 5 meV per atom below the crystal, which counts as a tie, and its volume is about 2% smaller.", "No moments survive from a start with parallel spins.", "The band gap is direct, at Γ."]}, "run_times": {"relaxation_and_ground_state": ["The learned potential PET-MAD, first guess at the structure, which DFT may not use (68 atoms): 42 s on 4 vCPUs (AMD EPYC).", "r²SCAN single point, 4 runs (68 atoms): from 23 s (18 k-points, spin-polarised) to 37 s (72 k-points) on 16 vCPUs (AMD EPYC), summing to 1.9 min.", "r²SCAN relaxation, 4 runs (68 atoms): from 8 s (8 k-points, 2 steps) to 61 s (18 k-points, 12 steps) on 16 vCPUs (AMD EPYC), summing to 1.9 min.", "r²SCAN single point with band energies, 2 runs (68 atoms, 18 k-points): 19 s (bands at 5 k-points) and 38 s (bands at 47 k-points) on 16 vCPUs (AMD EPYC).", "Together these used 79 vCPU-minutes."]}}